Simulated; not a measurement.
{"formula": "Ba2Mg3Ga", "space_group": "R-3m", "property": "relaxed structure and formation energy", "method": {"name": "r²SCAN", "program": "dft", "known_error": "On alloys and other crystals with few anions or none in our tests, it missed measured formation enthalpies by 0.05 eV per atom and volumes by 1.5% on average. Its competing phases and elements may have used any of our builds. Put on one zero, their energies agreed within 0.13 meV per atom in nine of ten, but about one magnetic run in fifty ended in another state."}, "notes": ["A learned potential took the relaxation's first steps, and DFT finished it. No distortion of lower symmetry was looked for, except any that an order of spins or orbitals brings, so the crystal may be unstable against one.", "The hull is built from a list of measured and predicted phases of these elements, in the same method. Most of those were relaxed by a learned potential and then loosely by DFT, which in a few left the potential's cell as it was.", "The states at the Fermi level are averaged over about 0.1 eV.", "The formation energy is relative to bcc Ba, hcp Mg and α-Ga.", "Our list of phases has no other structure of this formula, so none was compared."], "values": {"formation_energy_eV_per_atom": -0.168, "energy_above_hull_meV_per_atom": 66, "cohesive_energy_eV_per_atom": 2.18, "band_gap_eV": 0.0, "states_at_fermi_level_per_eV_per_atom": 0.8, "unenhanced_sommerfeld_coefficient_mJ_per_K2_per_mol_of_atoms": 1.88, "density_g_per_cm3": 3.72, "volume_Å3_per_atom": 31.06, "magnetic_order": "none", "dimensions_of_bonding": 3, "is_polar": false, "nearest_neighbours_Å": {"Mg–Mg": 3.18, "Mg–Ga": 3.23, "Ba–Ga": 3.72}, "neighbours": {"Ba": "3 Ga at 3.72 Å, 9 Mg (3 at 3.74 and 6 at 3.79 Å) and 4 Ba (3 at 3.86 and 1 at 4.12 Å)", "Mg": "4 Mg at 3.18 Å, 2 Ga at 3.23 Å and 6 Ba (2 at 3.74 and 4 at 3.79 Å) [icosahedron]", "Ga": "6 Mg at 3.23 Å and 6 Ba at 3.72 Å [icosahedron]"}, "lowest_mixture_of_other_formulas": [{"formula": "BaMg2", "space_group": "P6_3/mmc", "share_of_atoms": 0.5, "formation_energy_eV_per_atom": -0.097, "structure_is_from": "the Materials Project"}, {"formula": "BaMgGa", "space_group": "P4/nmm", "share_of_atoms": 0.5, "formation_energy_eV_per_atom": -0.372, "structure_is_from": "OQMD"}], "energy_above_that_mixture_meV_per_atom": 66}, "structure": {"cell": {"a": 6.362, "c": 15.946}, "sites": [["Ba", "6c", 0, 0, 0.3707], ["Mg", "9d", 0.5, 0, 0.5], ["Ga", "3a", 0, 0, 0]], "relaxed_in": "r²SCAN", "before_relaxation": {"source": "a calculated one from the Alexandria database", "space_group": "R-3m", "cell": {"a": 6.39, "c": 15.96}, "sites": [["Ba", "6c", 0, 0, 0.371], ["Mg", "9d", 0.5, 0, 0.5], ["Ga", "3a", 0, 0, 0]]}}, "notes_on_the_results": {"notes": ["The relaxed crystal is itself among the listed phases, one from Alexandria.", "No lower state came from starting with parallel or opposed spins. The first, coarse run had moments, which died in the relaxation."]}, "run_times": {"relaxation_and_ground_state": ["The learned potential PET-MAD, first guess at the structure, which DFT may not use (6 atoms): 10 s on 4 vCPUs (AMD EPYC).", "r²SCAN single point, 8 runs: from 6 s (6 atoms, 6×6×6 k-mesh, light settings) to 18 s (12 atoms, 108 k-points, spin-polarised, light settings) on 4 vCPUs (AMD EPYC), summing to 89 s.", "r²SCAN single point, 2 runs (12 atoms, 108 k-points, spin-polarised, light settings): 10 to 13 s each on 16 vCPUs (AMD EPYC).", "r²SCAN relaxation, 3 runs (6 atoms, 5 steps): from 10 s to 13 s (both of those: 6×6×6 k-mesh, spin-polarised) on 16 vCPUs (AMD EPYC), summing to 33 s.", "r²SCAN single point with band energies (6 atoms, 6×6×6 k-mesh, bands at 162 k-points): 14 s on 4 vCPUs (AMD EPYC).", "Together these used 22 vCPU-minutes."]}}